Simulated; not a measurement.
{"formula": "Cs3Pm3NpS8", "space_group": "R-3m", "property": "relaxed structure and formation energy", "method": {"name": "r²SCAN+rVV10", "program": "our DFT code", "known_error": "On compounds of Pa to Cm in our tests, with or without rVV10, it missed over 50 measured formation enthalpies by 0.07 to 0.08 eV per atom and 147 volumes by 2.2% on average."}, "notes": ["A learned potential took the relaxation's first steps, and DFT finished it. No distortion of lower symmetry was looked for, except any that an order of spins or orbitals brings, so the crystal may be unstable against one.", "The values with spin–orbit coupling rest on a further run, with no atom moved and the spins started along c. All the others leave it out. With Pa to Cm we haven't tested the coupling's effect on the formation energy against measurement, and it can differ much between functionals and between programs.", "The hull is built from a list of measured and predicted phases of these elements, in the same method. Most of those were relaxed by a learned potential and then loosely by DFT, which in a few left the potential's cell as it was.", "The density takes Pm's mass number as 145.", "A label such as S1 counts that element's sites, in the structure's order.", "The formation energy is relative to bcc Cs, double hcp Pm, α-Np and orthorhombic S₈.", "Our list of phases has no other structure of this formula, so none was compared.", "Pm is calculated as trivalent, with its 4f electrons held in the core, so their moment and levels are left out. Its PAW file is pslibrary's, regenerated with an added f projector that was set by agreement with VASP.", "Holding 4f in the core leaves false steps in formation energy from one lanthanide to the next. The energy above the hull mostly cancels these steps. A frozen 4f shell overstates the lanthanides' contraction. In our r²SCAN tests against measured cells, insulators' volumes were typically 2% too large with Pr or Nd and 1 to 2% too small with Dy to Tm, against 0.5% too large with Y, La or Lu.", "A partly filled 5f shell has several states in r²SCAN, and a calculation can end in one that is up to 0.1 eV per atom above the lowest, with another gap and another ranking of the magnetic orders.", "The moments on neptunium are the spins alone, without the orbital moment, which opposes the spin and is usually as large or larger. The real moments on neptunium, and their order, may be quite different, or they may vanish.", "In our tests on compounds of Th, Pa and U, spin–orbit coupling's change in the formation energy was up to 0.08 eV per atom more positive in VASP than in our DFT code.", "Its values with spin–orbit coupling are our DFT code's without it, plus the changes that VASP finds in r²SCAN, since our DFT code can't add it with our PAW files that hold 4f electrons in the core.", "r²SCAN+rVV10 can choose the wrong magnetic order, or give one to a crystal that really has none."], "values": {"formation_energy_eV_per_atom": -2.073, "energy_above_hull_meV_per_atom": 17, "band_gap_eV": 1.11, "gap_is_direct": true, "least_direct_gap_eV": 1.11, "density_g_per_cm3": 4.6, "volume_Å3_per_atom": 31.94, "magnetic_order_without_4f_moments": "antiferromagnetic", "kind_of_order_is_decided_in_this_method": true, "net_moment_without_4f_moments_μB_per_formula_unit": 0.0, "formation_energy_with_spin_orbit_eV_per_atom": -2.073, "band_gap_with_spin_orbit_eV": 1.26, "dimensions_of_bonding": 3, "is_polar": false, "nearest_neighbours_Å": {"Np–S": 2.72, "Pm–S": 2.82, "Cs–S": 3.5}, "neighbours": {"Cs": "6 S at 3.50 Å", "Pm": "6 S (2 at 2.82 and 4 at 2.84 Å) [PmS₆ octahedron, angles 82 to 98°]", "Np": "6 S at 2.72 Å [NpS₆ octahedron, angles 87 to 93°]", "S1": "3 Pm at 2.82 Å and 3 Cs at 3.50 Å", "S2": "1 Np at 2.72 Å, 2 Pm at 2.84 Å and 2 Cs at 3.50 Å"}, "lowest_mixture_of_other_formulas": [{"formula": "CsPmS2", "space_group": "P6_3/mmc", "share_of_atoms": 0.767, "formation_energy_eV_per_atom": -2.147, "structure_is_by_analogy": true}, {"formula": "Np3S5", "space_group": "Pnma", "share_of_atoms": 0.133, "formation_energy_eV_per_atom": -2.07, "structure_is_from": "the Materials Project"}, {"formula": "CsNp2S6", "space_group": "Immm", "share_of_atoms": 0.075, "formation_energy_eV_per_atom": -1.539, "structure_is_by_analogy": true}, {"formula": "PmS2", "space_group": "P2_1/c", "share_of_atoms": 0.025, "formation_energy_eV_per_atom": -2.071, "structure_is_from": "the Materials Project"}], "energy_above_that_mixture_meV_per_atom": 17}, "structure": {"cell": {"a": 8.23, "c": 24.507}, "sites": [["Cs", "9d", 0.5, 0, 0.5], ["Pm", "9e", 0.5, 0, 0], ["Np", "3a", 0, 0, 0], ["S", "6c", 0, 0, 0.2714], ["S", "18h", 0.1603, 0.8397, 0.0604]], "relaxed_in": "r²SCAN+rVV10", "before_relaxation": {"source": "a calculated one from the Alexandria database", "space_group": "R-3m", "cell": {"a": 8.317, "c": 24.642}, "sites": [["Cs", "9d", 0.5, 0, 0.5], ["Pm", "9e", 0.5, 0, 0], ["Np", "3a", 0, 0, 0], ["S", "6c", 0, 0, 0.272], ["S", "18h", 0.16, 0.84, 0.0591]]}}, "notes_on_the_results": {"notes": ["Through its 6 S, Pm shares edges with 4 Pm and 2 Np. Through its 6 S, Np shares edges with 6 Pm. That count leaves out Cs.", "Promethium and neptunium have no stable isotopes, so this crystal is radioactive.", "The spins lie 8.2 Å or more apart and hardly couple, so they would be paramagnetic at all but the lowest temperatures.", "Its gap is called direct or indirect in the zone of the magnetic cell, which is twice as large as the crystal's primitive cell and folds its bands. r²SCAN puts the filled 5f levels of neptunium too high and the empty ones too low, so the real gap may be much wider than r²SCAN's.", "In VASP's r²SCAN, the gap with spin–orbit coupling is 1.29 eV, against 1.14 eV without it. Its band edges weren't searched for again with spin–orbit coupling, so its gap with that may be too wide."]}, "run_times": {"relaxation_and_ground_state": ["The learned potential PET-OMat, first guess at the structure, which DFT may not use (15 atoms): 7 s on 4 vCPUs (AMD EPYC).", "Our DFT code, r²SCAN+rVV10 single point, 4 runs (15 atoms): from 18 s (16 k-points, spin-polarised, light settings) to 68 s (25 k-points, spin-polarised) on 4 vCPUs, summing to 2.2 min.", "Our DFT code, r²SCAN+rVV10 single point, 5 runs (spin-polarised): from 16 s (30 atoms, 16 k-points, light settings) to 78 s (30 atoms, 8 k-points, light settings) on 16 vCPUs, summing to 3.7 min.", "Our DFT code, r²SCAN+rVV10 relaxation (15 atoms, 25 k-points, spin-polarised, 5 steps): 76 s on 16 vCPUs (Intel Xeon).", "Our DFT code, r²SCAN+rVV10 single point with band energies, 2 runs (30 atoms, 54 k-points, spin-polarised): 3.0 min (bands at 43 k-points) and 3.9 min (bands at 50 k-points) on 16 vCPUs (Intel Xeon)."]}}